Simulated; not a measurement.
{"formula": "PrRuSi", "space_group": "P4/nmm", "property": "orbital make-up of the electronic states", "method": {"name": "r²SCAN, with Löwdin's projections of the states", "program": "our DFT code", "known_error": "In our tests on 61 crystals, our DFT code and VASP agreed within 0.05 eV on a centre and 1 point on a share nine times in ten, but another choice of orbitals often changes a share by 10 to 60% of itself, and typically moves a centre by 0.1 eV, or by 0.3 for an early metal's d and 0.7 for a metal's p."}, "notes": ["Our DFT code projects the states on free atoms' orbitals, made orthogonal by Löwdin's method, and our own script averages over energy, so counts and shares are approximate.", "A shell's centre is the mean energy of the middle 80% of its filled states, over all its element's atoms, and its marks are the means around their 10% and 90% points. Its count includes its share of the bonds, so a formally empty shell has one too.", "Energies are from the Fermi level, and states are counted down to −12 eV, or −17 for Pr 5d and Si 3p. A shell may have gaps between its marks, so its centre is a mean and needn't be a level. Weight in a distant band can pull a mark far out, and the centre too.", "Densities of states are of both spins, and are converged to about 5%, except beside narrow peaks and in dips. Those at the Fermi level are averaged over about 0.1 eV, so beside a steep edge they take in its tail.", "The rest of the states lies in shells that aren't named, such as most elements' outer s, or in no orbital, as between the atoms. Most metals' empty p shells aren't projected on, so their neighbours' counts and shares take in part of that weight.", "The d shell of Pr is wide enough to take in part of the neighbours' states, so its weight in the filled states and at the Fermi level can be too high.", "The remaining notes are on the crystal's structure and ground state.", "Pr is calculated as trivalent, with its 4f electrons held in the core, so their moment and levels are left out. Its PAW file is pslibrary's, regenerated with an added f projector that was set by agreement with VASP."], "values": {"filled_shells": {"Pr 5d": {"electrons_per_atom": 2.2, "centre_eV": -1.89, "lower_mark_eV": -5.8, "upper_mark_eV": -0.2}, "Ru 4d": {"electrons_per_atom": 7.5, "centre_eV": -2.48, "lower_mark_eV": -4.9, "upper_mark_eV": -0.8}, "Si 3p": {"electrons_per_atom": 2.7, "centre_eV": -3.06, "lower_mark_eV": -4.7, "upper_mark_eV": -0.9}}, "states_at_the_fermi_level_per_eV_per_atom": 0.65, "mean_states_per_eV_per_atom_in_ranges_from_the_fermi_level": {"−1.5 to 0 eV": 0.89, "−0.3 to 0 eV": 0.79, "0 to 0.3 eV": 0.55, "0 to 1.5 eV": 0.59}, "shares_at_the_fermi_level_percent": {"Pr 5d": 53, "Ru 4d": 24, "Si 3p": 12, "the rest": 10}, "states_at_the_fermi_level_per_eV_per_atom_of_its_element": {"Pr 5d": 1.04, "Ru 4d": 0.47, "Si 3p": 0.24}}, "structure": {"origin_choice": 2, "cell": {"a": 4.221, "c": 7.083}, "sites": [["Pr", "2c", 0.25, 0.25, 0.3181], ["Ru", "2a", 0.75, 0.25, 0], ["Si", "2c", 0.25, 0.25, 0.8338]], "relaxed_in": "r²SCAN", "starting_structure": "a measured one from the Crystallography Open Database"}, "ground_state": {"method": "r²SCAN", "program": "our DFT code", "energy_above_hull_meV_per_atom": 0, "magnetic_order_without_4f_moments": "none"}, "notes_on_the_results": {"notes": ["Within 1.5 eV of the Fermi level the density of states, per eV and atom and averaged over about 0.1 eV, is highest (1.59) at −1.20 eV. It stays above half of that from −1.83 to −0.93 eV. Within 1.5 eV of the Fermi level it is lowest (0.45) at +0.35 eV."]}, "run_times": {"this_property": ["Our DFT code, r²SCAN single point with density of states (6 atoms, 405 k-points, 2,560-point k-mesh for the density of states): 34 s on 4 vCPUs (AMD EPYC)."]}}